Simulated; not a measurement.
{"formula": "RbLiSnO2", "space_group": "C2/m", "property": "electric field gradients and quadrupole couplings", "method": {"name": "r²SCAN+rVV10", "program": "dft", "known_error": "In our tests on 74 crystals, 83 quadrupole couplings of various elements lay typically 10% from the measured ones, and within 25% four times in five, though small ones can be far off."}, "notes": ["The gradients are for atoms at rest. Vzz is the tensor's principal value of largest size. A coupling is the size of eQVzz/h, for the isotope's tabulated quadrupole moment Q (Stone, IAEA, INDC(NDS)-0833, 2021). A site's number counts its element's sites in the structure's order.", "Spin–orbit coupling is left out, which can move the gradients at and beside Sn. In our tests it moved some heavy elements' by next to nothing, and Bi's in Bi₂Se₃ by over half.", "The remaining notes are on the crystal's structure and ground state.", "The gap in r²SCAN+rVV10 is typically 20 to 30% too narrow, by our tests."], "caution": "Some of these results are doubtful; see the notes after them.", "structure": {"cell": {"a": 14.32, "b": 3.36, "c": 9.834, "beta": 129.39}, "sites": [["Rb", "4i", 0.0014, 0, 0.1925], ["Li", "4i", 0.2549, 0, 0.9232], ["Sn", "4i", 0.2993, 0, 0.3407], ["O", "4i", 0.32, 0, 0.7974], ["O", "4i", 0.3276, 0, 0.1638]], "relaxed_in": "r²SCAN+rVV10", "starting_structure": "a calculated one, made by putting other elements into a structure from the Materials Project or the Crystallography Open Database and relaxing it with the learned potential PET-OMat"}, "values": {"sites": {"Rb": {"Vzz_1e21_V_per_m2": -7.47, "asymmetry": 0.35, "isotope": "87Rb", "quadrupole_coupling_size_MHz": 24.1, "highest_NQR_line_MHz": 12.3}, "Li": {"Vzz_1e21_V_per_m2": 0.155, "asymmetry": 0.32, "Vzz_axis": "at 73° to its shortest bond (to O)", "isotope": "7Li", "quadrupole_coupling_size_MHz": 0.15, "highest_NQR_line_MHz": 0.076}, "Sn": {"Vzz_1e21_V_per_m2": -29.5, "asymmetry": 0.12}, "O1": {"Vzz_1e21_V_per_m2": -5.99, "asymmetry": 0.83, "isotope": "17O", "quadrupole_coupling_size_MHz": 3.71, "highest_NQR_line_MHz": 1.01}, "O2": {"Vzz_1e21_V_per_m2": 5.63, "asymmetry": 0.18, "isotope": "17O", "quadrupole_coupling_size_MHz": 3.49, "highest_NQR_line_MHz": 1.04}}}, "ground_state": {"method": "r²SCAN+rVV10", "program": "dft", "energy_above_hull_meV_per_atom": 53, "magnetic_order": "none"}, "notes_on_the_results": {"notes": ["Where the asymmetry is near 1, Vzz's sign and axis say little."]}, "run_times": {"this_property": ["r²SCAN+rVV10 single point with electric field gradients (10 atoms, 216 k-points): 8 s on 16 vCPUs (Intel Xeon)."]}}